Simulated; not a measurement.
{"formula": "EuMg2Sb2", "space_group": "P-3m1", "property": "relaxed structure and ground state", "method": {"name": "HSEsol", "program": "our DFT code", "in_general": "The crystal is relaxed with density functional theory in our DFT code, a plane-wave PAW code, using HSEsol, a hybrid of PBEsol with a quarter of exact exchange at short range, with spin. DFT starts from a learned potential's guess (PET-MAD or PET-OMat) where that lies near the starting structure, and from the starting structure too where the guess goes far. A few collinear magnetic orders are tried wherever a moment survives, and the relaxation keeps the starting symmetry unless such an order lowers it. All this is at 0 K, for perfectly ordered crystals, without zero-point energy, spin–orbit coupling, a Hubbard U or long-range dispersion forces. Here r²SCAN relaxes each crystal first and searches its magnetic orders. HSEsol then relaxes it again on a coarser k-mesh, and its energy is corrected to the usual mesh by the change that r²SCAN shows between the two. In HSE06, where we tested it, that leaves an error of about 2 meV per atom in an insulator, and up to 20 in a metal. Where both functionals give a crystal no moments and a gap of over 0.15 eV, and r²SCAN shows that the coarser mesh displaces its structure, that is corrected in the same way.", "caveats": ["With divalent europium a hybrid's gap can depend on the code. In HSE06, on the same structures of 18 such crystals, VASP's gap was 6 to about 75% narrower than that of our DFT code, with a median of 13%. The difference was mostly about 0.2 eV, so it matters most in narrow gaps. Our DFT code is probably nearer to HSE06's own result, since its all-electron and PAW gaps agreed within 3% in three such crystals, though no independent code has confirmed that.", "HSEsol keeps HSE06's screening length, which HSE06's authors chose partly by its agreement with 13 solids' measured band gaps, and this crystal may have been among them."]}, "notes": ["Eu's 4f electrons are in the valence. Functionals often place such levels poorly, and we haven't tested HSEsol on them."], "structure": {"cell": {"a": 4.674, "c": 7.67}, "sites": [["Eu", "1a", 0, 0, 0], ["Mg", "2d", "1/3", "2/3", 0.3699], ["Sb", "2d", "1/3", "2/3", 0.7474]], "relaxed_in": "HSEsol", "starting_structure": "a measured one from the Crystallography Open Database", "before_relaxation": {"space_group": "P-3m1", "cell": {"a": 4.695, "c": 7.724}, "sites": [["Eu", "1a", 0, 0, 0], ["Mg", "2d", "1/3", "2/3", 0.3692], ["Sb", "2d", "1/3", "2/3", 0.7471]]}}, "values": {"volume_Å3_per_atom": 29.02, "density_g_per_cm3": 5.08, "formation_energy_eV_per_atom": -0.902, "band_gap_eV": 1.02, "least_direct_gap_eV": 1.71, "magnetic_order": "antiferromagnetic", "net_spin_moment_μB_per_formula_unit": 0.0, "largest_atomic_spin_moment_μB": 6.96}, "measured": ["Measured at an unlisted temperature: a = 4.695 Å and c = 7.724 Å (Zeitschrift für Naturforschung B 57, 1270, 2002; COD 7222675). The relaxed volume is 1.6% smaller. In the measured cell, the relaxed fractional coordinates put every atom within 0.01 Å of its measured place."], "notes_on_the_results": {"notes": ["Relaxed EuMg₂Sb₂: space group P-3m1, 5 atoms in the primitive cell, 29.02 Å³ per atom, 5.08 g/cm³", "Neighbours: Eu has 6 Sb at 3.32 Å and 6 Mg at 3.92 Å. Mg has 4 Sb (3 at 2.84 and 1 at 2.90 Å), 3 Mg at 3.36 Å and 3 Eu at 3.92 Å. Sb has 4 Mg (3 at 2.84 and 1 at 2.90 Å) and 3 Eu at 3.32 Å.", "Formation energy: −0.902 eV per atom, from distorted bcc Eu (space group Cmme, antiferromagnetic in the lowest state that our search found in HSEsol), hcp Mg (space group P6_3/mmc) and rhombohedral Sb (space group R-3m).", "Magnetism: undecided, since HSEsol can't rank its best parallel and opposed orders. The results here are for the one that is antiferromagnetic, with no net moment. Spins are parallel out to 4.67 Å, and opposed in all of the Eu–Eu pairs at 7.67 Å and in none at 8.10 Å. The spins form alternating (001) layers, 7.7 Å apart. The moments within atomic spheres, whose radii are about 0.4 of each atom's shortest bond and so grow with it, are Eu ±6.96 μB. r²SCAN searched the magnetic orders from four collinear starts, and its best with opposed spins was then relaxed in HSEsol, as were parallel spins. In HSEsol it lies 0.8 meV per Eu below them, which is too little to rank them. The order that can't be ranked against this one has a net moment. In r²SCAN itself, the best order with opposed spins lies 0.8 meV per Eu below parallel spins. The parallel state has little or no gap there.", "r²SCAN had relaxed the crystal to 29.52 Å³ per atom.", "Band gap (HSEsol): 1.02 eV, indirect. The least direct gap is 1.71 eV. That is in the zone of the magnetic cell, which is twice as large as the crystal's primitive cell and folds its bands. On this structure r²SCAN's gap is 0.14 eV, and its least direct gap is 0.26 eV."]}, "run_times": {"this_calculation": ["Our DFT code, r²SCAN single point, 10 runs (spin-polarised): from 5 s (5 atoms, 75 k-points) to 15 s (5 atoms, 864 k-points) on 4 vCPUs (AMD EPYC), summing to 99 s.", "Our DFT code, r²SCAN single point, 3 runs (10 atoms, spin-polarised): from 6 s (144 k-points, light settings) to 48 s (432 k-points) on 16 vCPUs, summing to 64 s.", "Our DFT code, r²SCAN relaxation (5 atoms, 144 k-points, spin-polarised, 5 steps): 11 s on 4 vCPUs (AMD EPYC).", "Our DFT code, r²SCAN relaxation (5 atoms, 288 k-points, spin-polarised, 3 steps): 7 s on 16 vCPUs (AMD EPYC).", "Our DFT code, HSEsol single point, 5 runs (spin-polarised): from 52 s (5 atoms, 72 k-points) to 2.2 min (10 atoms, 36 k-points) on 16 vCPUs (AMD EPYC), summing to 6.6 min.", "Our DFT code, PBEsol+U single point, 2 runs (spin-polarised): 5 s (10 atoms, 9 k-points) and 5 s (5 atoms, 18 k-points) on 4 vCPUs (AMD EPYC).", "Our DFT code, HSEsol relaxation, 2 runs (spin-polarised, 4 steps): 3.0 min (5 atoms, 72 k-points) and 4.0 min (10 atoms, 36 k-points) on 16 vCPUs (AMD EPYC).", "Our DFT code, r²SCAN single point with band energies, 2 runs (10 atoms, 192 k-points, spin-polarised): 7 s (bands at 11 k-points) and 18 s (bands at 69 k-points) on 16 vCPUs (AMD EPYC).", "Together these used 4.2 vCPU-hours."]}}